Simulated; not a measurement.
{"formula": "SrLaPd10", "space_group": "Pmmm", "property": "relaxed structure and formation energy", "method": {"name": "r²SCAN", "program": "dft", "known_error": "On alloys and other crystals with few anions or none in our tests, it missed measured formation enthalpies by 0.05 eV per atom and volumes by 1.5% on average. Its competing phases and elements may have used any of our builds. Put on one zero, their energies agreed within 0.13 meV per atom in nine of ten, but about one magnetic run in fifty ended in another state."}, "notes": ["A learned potential took the relaxation's first steps, and DFT finished it. No distortion of lower symmetry was looked for, except any that an order of spins or orbitals brings, so the crystal may be unstable against one.", "The hull is built from a list of measured and predicted phases of these elements, in the same method. Most of those were relaxed by a learned potential and then loosely by DFT, which in a few left the potential's cell as it was.", "In our tests the cohesive energies of 22 transition metals missed by 0.4 eV per atom on average, and a compound carries its elements' errors in proportion.", "The states at the Fermi level are averaged over about 0.1 eV.", "A label such as Pd1 counts that element's sites, in the structure's order.", "Our list of phases has no other structure of this formula, so none was compared."], "values": {"formation_energy_eV_per_atom": -0.491, "energy_above_hull_meV_per_atom": 0, "cohesive_energy_eV_per_atom": 4.39, "band_gap_eV": 0.0, "states_at_fermi_level_per_eV_per_atom": 0.92, "unenhanced_sommerfeld_coefficient_mJ_per_K2_per_mol_of_atoms": 2.17, "density_g_per_cm3": 9.65, "volume_Å3_per_atom": 18.5, "magnetic_order": "none", "dimensions_of_bonding": 3, "is_polar": false, "nearest_neighbours_Å": {"Pd–Pd": 2.67, "La–Pd": 3.05, "Sr–Pd": 3.13}, "neighbours": {"Sr": "18 Pd at 3.13 to 3.50 Å", "La": "18 Pd (6 at 3.05 to 3.09 and 12 at 3.47 to 3.49 Å)", "Pd1": "8 Pd (4 at 2.67 and 4 at 2.68 Å) and 4 La at 3.49 Å [icosahedron]", "Pd2": "8 Pd (4 at 2.70 and 4 at 2.73 Å) and 4 Sr at 3.49 Å [icosahedron]", "Pd3": "9 Pd at 2.68 to 3.10 Å, 2 La at 3.09 Å and 1 Sr at 3.14 Å", "Pd4": "9 Pd (6 at 2.69 to 2.73 and 3 at 3.10 to 3.20 Å), 1 La at 3.05 Å and 2 Sr at 3.13 Å", "Pd5": "8 Pd at 2.67 to 2.71 Å, 2 La at 3.47 Å and 2 Sr at 3.50 Å [icosahedron]"}, "lowest_mixture_of_other_formulas": [{"formula": "LaPd5", "space_group": "P6/mmm", "share_of_atoms": 0.5, "formation_energy_eV_per_atom": -0.594, "structure_is_from": "the Materials Project"}, {"formula": "SrPd5", "space_group": "P6/mmm", "share_of_atoms": 0.5, "formation_energy_eV_per_atom": -0.382, "structure_is_from": "the Materials Project"}], "energy_above_that_mixture_meV_per_atom": -3}, "structure": {"cell": {"a": 4.43, "b": 5.386, "c": 9.304}, "sites": [["Sr", "1a", 0, 0, 0], ["La", "1g", 0, 0.5, 0.5], ["Pd", "1d", 0.5, 0, 0.5], ["Pd", "1f", 0.5, 0.5, 0], ["Pd", "2q", 0, 0, 0.3374], ["Pd", "2r", 0, 0.5, 0.1721], ["Pd", "4v", 0.5, 0.251, 0.2522]], "relaxed_in": "r²SCAN", "before_relaxation": {"source": "a calculated one from the Alexandria database", "space_group": "Pmmm", "cell": {"a": 4.483, "b": 5.424, "c": 9.392}, "sites": [["Sr", "1a", 0, 0, 0], ["La", "1g", 0, 0.5, 0.5], ["Pd", "1d", 0.5, 0, 0.5], ["Pd", "1f", 0.5, 0.5, 0], ["Pd", "2q", 0, 0, 0.3378], ["Pd", "2r", 0, 0.5, 0.1727], ["Pd", "4v", 0.5, 0.2511, 0.2525]]}}, "notes_on_the_results": {"notes": ["The formation energy is relative to fcc Sr (ferromagnetic in r²SCAN, unlike the real metal; the moments lower that metal by about 8 meV per Sr atom), double hcp La and fcc Pd (ferromagnetic in r²SCAN, unlike the real metal; the moments lower that metal by about 10 meV per Pd atom).", "The relaxed crystal is itself among the listed phases, one from Alexandria.", "No lower state came from starting with parallel or opposed spins."]}, "run_times": {"relaxation_and_ground_state": ["The learned potential PET-MAD, first guess at the structure, which DFT may not use (12 atoms): 9 s on 4 vCPUs (AMD EPYC).", "r²SCAN single point, 23 runs (12 atoms): from 10 s (48 k-points, spin-polarised) to 34 s (144 k-points, spin-polarised, light settings) on 4 vCPUs (AMD EPYC), summing to 10 min.", "r²SCAN single point (12 atoms, 144 k-points, spin-polarised, light settings): 18 s on 16 vCPUs (AMD EPYC).", "r²SCAN relaxation, 2 runs (12 atoms, 4 steps): 12 s (180 k-points) and 21 s (392 k-points) on 16 vCPUs.", "r²SCAN single point with band energies (12 atoms, 210 k-points, bands at 195 k-points): 14 s on 16 vCPUs (AMD EPYC).", "Together these used 58 vCPU-minutes."]}}